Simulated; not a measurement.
{"formula": "YRhAg", "space_group": "P6_3/mmc", "property": "orbital make-up of the electronic states", "method": {"name": "r²SCAN, with Löwdin's projections of the states", "program": "our DFT code", "known_error": "In our tests on 61 crystals, our DFT code and VASP agreed within 0.05 eV on a centre and 1 point on a share nine times in ten, but another choice of orbitals often changes a share by 10 to 60% of itself, and typically moves a centre by 0.1 eV, or by 0.3 for an early metal's d and 0.7 for a metal's p."}, "notes": ["Our DFT code projects the states on free atoms' orbitals, made orthogonal by Löwdin's method, and our own script averages over energy, so counts and shares are approximate.", "A shell's centre is the mean energy of the middle 80% of its filled states, over all its element's atoms, and its marks are the means around their 10% and 90% points. Its count includes its share of the bonds, so a formally empty shell has one too.", "Energies are from the Fermi level, and states are counted down to −12 eV, or −17 for Y 4d. A shell may have gaps between its marks, so its centre is a mean and needn't be a level. Weight in a distant band can pull a mark far out, and the centre too.", "Densities of states are of both spins, and are converged to about 5%, except beside narrow peaks and in dips. Those at the Fermi level are averaged over about 0.1 eV, so beside a steep edge they take in its tail.", "The rest of the states lies in shells that aren't named, such as most elements' outer s, or in no orbital, as between the atoms. Most metals' empty p shells aren't projected on, so their neighbours' counts and shares take in part of that weight.", "The d shell of Y is wide enough to take in part of the neighbours' states, so its weight in the filled states and at the Fermi level can be too high."], "values": {"filled_shells": {"Y 4d": {"electrons_per_atom": 2.0, "centre_eV": -2.52, "lower_mark_eV": -5.0, "upper_mark_eV": -0.5}, "Rh 4d": {"electrons_per_atom": 8.6, "centre_eV": -2.0, "lower_mark_eV": -3.3, "upper_mark_eV": -1.2}, "Ag 4d": {"electrons_per_atom": 9.8, "centre_eV": -5.05, "lower_mark_eV": -5.7, "upper_mark_eV": -3.8}}, "states_at_the_fermi_level_per_eV_per_atom": 0.52, "mean_states_per_eV_per_atom_in_ranges_from_the_fermi_level": {"−1.5 to 0 eV": 0.58, "−0.3 to 0 eV": 0.53, "0 to 0.3 eV": 0.52, "0 to 1.5 eV": 0.55}, "shares_at_the_fermi_level_percent": {"Y 4d": 34, "Rh 4d": 28, "Ag 4d": 4, "the rest": 34}, "states_at_the_fermi_level_per_eV_per_atom_of_its_element": {"Y 4d": 0.53, "Rh 4d": 0.43, "Ag 4d": 0.062}}, "structure": {"cell": {"a": 4.882, "c": 5.615}, "sites": [["Y", "2c", "1/3", "2/3", 0.25], ["Rh", "2d", "1/3", "2/3", 0.75], ["Ag", "2a", 0, 0, 0]], "relaxed_in": "r²SCAN", "starting_structure": "a calculated one from the Alexandria database"}, "ground_state": {"method": "r²SCAN", "program": "our DFT code", "energy_above_hull_meV_per_atom": 101, "magnetic_order": "none"}, "notes_on_the_results": {"notes": ["Within 1.5 eV of the Fermi level the density of states, per eV and atom and averaged over about 0.1 eV, is highest (1.93) at the lower end of that range. Within 1.5 eV of the Fermi level it is lowest (0.14) at −0.85 eV."]}, "run_times": {"this_property": ["Our DFT code, r²SCAN single point with density of states (6 atoms, 567 k-points, 3,072-point k-mesh for the density of states): 26 s on 4 vCPUs (AMD EPYC)."]}}